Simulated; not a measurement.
{"formula": "MgPtAl", "space_group": "Pnma", "property": "relaxed structure and formation energy", "method": {"name": "r²SCAN", "program": "our DFT code", "known_error": "On alloys and other crystals with few anions or none in our tests, it missed measured formation enthalpies by 0.05 eV per atom and volumes by 1.5% on average. Its competing phases and elements may have used any of our builds. Put on one zero, their energies agreed within 0.13 meV per atom in nine of ten, but about one magnetic run in fifty ended in another state."}, "notes": ["A learned potential took the relaxation's first steps, and DFT finished it. No distortion of lower symmetry was looked for, except any that an order of spins or orbitals brings, so the crystal may be unstable against one.", "The values with spin–orbit coupling rest on a further run, with no atom moved. All the others leave it out. In our tests on six compounds, our DFT code and VASP differed by 0.01 eV per atom on average in the coupling's effect on the formation energy.", "The hull is built from a list of measured and predicted phases of these elements, in the same method. Most of those were relaxed by a learned potential and then loosely by DFT, which in a few left the potential's cell as it was.", "In our tests the cohesive energies of 22 transition metals missed by 0.4 eV per atom on average, and a compound carries its elements' errors in proportion.", "The states at the Fermi level are averaged over about 0.1 eV.", "The formation energy is relative to hcp Mg, fcc Pt and fcc Al.", "Our list of phases has no other structure of this formula, so none was compared."], "structure": {"cell": {"a": 6.458, "b": 4.006, "c": 7.789}, "sites": [["Mg", "4c", 0.0334, 0.25, 0.1663], ["Pt", "4c", 0.271, 0.25, 0.8646], ["Al", "4c", 0.1464, 0.25, 0.5536]], "relaxed_in": "r²SCAN", "before_relaxation": {"source": "a calculated one from the Open Quantum Materials Database", "space_group": "Pnma", "cell": {"a": 6.482, "b": 4.043, "c": 7.828}, "sites": [["Mg", "4c", 0.0336, 0.25, 0.1675], ["Pt", "4c", 0.2704, 0.25, 0.8648], ["Al", "4c", 0.1475, 0.25, 0.5534]]}}, "values": {"formation_energy_eV_per_atom": -0.919, "energy_above_hull_meV_per_atom": 0, "cohesive_energy_eV_per_atom": 4.58, "band_gap_eV": 0.0, "states_at_fermi_level_per_eV_per_atom": 0.33, "unenhanced_sommerfeld_coefficient_mJ_per_K2_per_mol_of_atoms": 0.77, "density_g_per_cm3": 8.12, "volume_Å3_per_atom": 16.79, "magnetic_order": "none", "formation_energy_with_spin_orbit_eV_per_atom": -0.9, "band_gap_with_spin_orbit_eV": 0.0, "states_at_fermi_level_with_spin_orbit_per_eV_per_atom": 0.33, "dimensions_of_bonding": 3, "is_polar": false, "nearest_neighbours_Å": {"Pt–Al": 2.51, "Mg–Pt": 2.81}, "neighbours": {"Mg": "5 Pt (1 at 2.81, 2 at 2.82 and 2 at 2.83 Å), 6 Al at 3.01 to 3.18 Å and 2 Mg at 3.30 Å", "Pt": "4 Al (1 at 2.51, 2 at 2.54 and 1 at 2.55 Å) and 5 Mg (1 at 2.81, 2 at 2.82 and 2 at 2.83 Å)", "Al": "4 Pt (1 at 2.51, 2 at 2.54 and 1 at 2.55 Å), 2 Al at 2.88 Å and 6 Mg at 3.01 to 3.18 Å [distorted cuboctahedron]"}, "shortest_distances_of_other_pairs_Å": {"Pt–Pt": 3.69}, "lowest_mixture_of_other_formulas": [{"formula": "Mg3Pt2Al", "space_group": "Fd-3m", "share_of_atoms": 0.4, "formation_energy_eV_per_atom": -0.853}, {"formula": "Pt2Al3", "space_group": "P-3m1", "share_of_atoms": 0.333, "formation_energy_eV_per_atom": -1.083, "structure_is_from": "the Materials Project"}, {"formula": "Mg2PtAl", "space_group": "P6_3/mmc", "share_of_atoms": 0.267, "formation_energy_eV_per_atom": -0.759, "structure_is_from": "OQMD"}], "energy_above_that_mixture_meV_per_atom": -15}, "notes_on_the_results": {"notes": ["The relaxed crystal is itself among the listed phases, one built by analogy with a form of CaPtAl.", "No lower state came from starting with parallel spins."]}, "run_times": {"relaxation_and_ground_state": ["The learned potential PET-MAD, first guess at the structure, which DFT may not use (12 atoms): 10 s on 4 vCPUs (AMD EPYC).", "Our DFT code, r²SCAN single point, 4 runs (12 atoms): from 8 s (168 k-points, light settings) to 19 s (168 k-points, spin-polarised, light settings) on 4 vCPUs (AMD EPYC), summing to 58 s.", "Our DFT code, r²SCAN single point (12 atoms, 450 k-points): 8 s on 16 vCPUs (AMD EPYC).", "Our DFT code, r²SCAN relaxation, 2 runs (12 atoms): 9 s (200 k-points, 6 steps) and 16 s (450 k-points, 5 steps) on 16 vCPUs (AMD EPYC).", "Our DFT code, r²SCAN single point with band energies (12 atoms, 224 k-points, bands at 204 k-points): 11 s on 16 vCPUs (AMD EPYC).", "Our DFT code, r²SCAN single point with density of states (12 atoms, 108 k-points, 864-point k-mesh for the density of states): 7 s on 16 vCPUs (AMD EPYC).", "Our DFT code, r²SCAN+SOC single point with density of states (12 atoms, 108 k-points, 864-point k-mesh for the density of states): 19 s on 16 vCPUs (AMD EPYC).", "Together these used 23 vCPU-minutes."]}}